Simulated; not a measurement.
{"material": "amorphous B₅₄C₃₃N₁₃ at 2.160 g/cm³", "family": "covalent amorphous films", "design": {"base": "B", "second": "N", "second_percent": 13, "third": "C", "third_percent": 33, "fourth": null, "fourth_percent": 0, "packing": 71}, "nominal_atomic_percent": {"B": 54.0, "C": 33.0, "N": 13.0}, "method": "One cell of this glass, which learned potentials quenched from the melt and DFT then relaxed. One cell's values scatter about the glass's. Springs hindered gas molecules from forming while it was hot, and where there is Si they also hinder any O from bonding to C or H. The density is an input. So fast a quench leaves far more dangling bonds than a real film has, and the composition may really crystallise or unmix. VASP then calculated the cells in r²SCAN+rVV10 at one k-point, without spin. A cell counts as relaxed if no force is over 0.15 eV/Å. A learned potential proposes how the ions follow a strain or a field, and directions in which it slides are pinned. That can leave one cell's modulus a fifth too high. The moduli are Voigt's averages, an upper bound. Neighbours are counted within 0.4 Å of the sum of their covalent radii but not across four-membered rings, and their means are over the atoms other than hydrogen. The mean bond length averages each kind of bond's median, and leaves out bonds to hydrogen. The formation energy is from the elements' crystals and molecules, whose runs had their own cutoff and k-meshes, with no correction. The electrons' responses are plain r²SCAN's. The spectrum is of independent electrons on a finer mesh, with the empty bands raised by HSE06's shift. The index is at 633 nm, from ε∞ in a finite field, with that spectrum's dispersion. A defect's absorption can pull a cell's index below √ε∞.", "check_against_measurements": {"summary": "Against measurements on deposited films, at their measured densities, this method's mean error, and its root-mean-square error in a change, were: Young's modulus 15% high and 31% (9 cases, and 4 with no value); index 31% high and 76% (10 cases, and 7 with no value); dielectric constant κ 4% low and 23% (13 cases, and 1 with no value). Over amorphous materials of all sorts, they were 1% high and 2% for 50 bond lengths, and 1% high and 13% for 53 coordination numbers. The index did no better than predicting no change. No formation energy or thermal conductivity was compared.", "properties": {"Young's modulus": {"bar": "missed, with an error in a change of 31%, against a bar of 22% and 143% for predicting no change", "least_change_taken_as_resolved": "37%"}, "dielectric constant κ": {"bar": "missed, with an error in a change of 23%, against a bar of 15% and 40% for predicting no change", "least_change_taken_as_resolved": "27%"}, "mean bond length": {"bar": "missed, with an error in a change of 2.7% among films, against a bar of 2% and 22% for predicting no change", "least_change_taken_as_resolved": "4%"}, "mean coordination number": {"bar": "missed, with an error in a change of 13% (15% among films), against a bar of 10% and 69% for predicting no change", "least_change_taken_as_resolved": "17%"}}, "failed": {"refractive index": "an error in a change of 76%, against a bar of 3.5% and 18% for predicting no change"}}, "atoms_in_the_cell": {"B": 55, "C": 34, "N": 13}, "density_g_per_cm3": 2.16, "youngs_modulus_gpa": 243.465, "mean_coordination": 3.667, "mean_bond_length_angstrom": 1.585, "formation_energy_ev_per_atom": 0.015, "pressure_gpa": -1.777, "static_dielectric_constant": 11.101, "refractive_index": 2.904, "bulk_modulus_gpa": 174.999, "shear_modulus_gpa": 95.994, "electronic_dielectric_constant": 7.936, "hse06_gap_between_levels_at_gamma_ev": 1.49, "failures": [], "structure_from_the_learned_potential": {"cubic_cell_side_angstrom": 9.694, "positions_angstrom": {"B": [[2.707, 1.111, 9.686], [0.928, 5.204, 8.888], [4.49, 7.772, 2.003], [7.485, 7.848, 1.791], [9.248, 8.887, 7.549], [8.808, 8.332, 3.871], [7.589, 5.976, 3.019], [6.328, 2.203, 2.281], [0.561, 0.517, 4.106], [6.96, 5.752, 0.368], [2.507, 8.649, 7.127], [6.507, 2.544, 0.55], [2.174, 8.967, 1.177], [5.957, 4.648, 4.714], [6.579, 0.805, 8.006], [9.176, 5.234, 3.623], [4.281, 3.333, 6.12], [3.893, 3.483, 2.299], [4.773, 8.279, 5.962], [6.402, 7.7, 7.789], [0.944, 2.806, 8.666], [4.504, 2.006, 8.421], [8.658, 6.719, 4.377], [5.486, 9.447, 3.817], [7.725, 0.367, 5.366], [8.779, 3.615, 2.542], [6.769, 2.028, 5.481], [1.807, 1.654, 2.244], [3.191, 5.971, 3.795], [2.2, 6.503, 1.225], [9.44, 5.838, 1.311], [4.085, 7.467, 3.714], [3.583, 2.237, 3.563], [8.915, 4.003, 7.292], [0.723, 7.686, 9.205], [4.944, 6.183, 2.948], [0.854, 5.196, 6.274], [0.476, 0.483, 9.344], [9.57, 9.428, 1.899], [6.828, 6.604, 5.201], [8.95, 6.507, 7.316], [8.686, 1.561, 7.594], [8.734, 1.898, 2.868], [3.294, 8.002, 9.259], [6.215, 3.57, 8.886], [5.11, 5.933, 6.632], [3.224, 5.173, 5.292], [7.489, 3.108, 3.454], [4.461, 9.098, 8.386], [2.652, 4.1, 7.616], [5.773, 8.09, 9.549], [4.236, 0.811, 1.98], [1.655, 4.34, 2.552], [8.063, 4.403, 5.873], [7.437, 3.41, 1.605]], "C": [[6.961, 4.185, 0.346], [6.104, 6.538, 8.944], [9.442, 5.361, 5.15], [4.006, 5.078, 2.443], [5.991, 8.368, 1.425], [7.274, 1.422, 3.156], [0.906, 6.292, 0.29], [0.707, 8.977, 0.602], [5.052, 4.321, 8.286], [0.392, 1.073, 2.651], [6.088, 2.051, 8.837], [3.155, 7.737, 1.1], [4.767, 2.22, 2.307], [1.851, 0.415, 4.974], [0.167, 4.683, 2.337], [6.267, 5.917, 3.821], [2.421, 2.998, 2.586], [4.696, 4.753, 5.621], [6.608, 0.774, 4.348], [7.907, 6.388, 1.481], [5.937, 7.277, 6.31], [0.161, 9.053, 6.141], [6.16, 9.079, 8.391], [2.602, 5.525, 2.339], [2.931, 1.246, 4.912], [4.07, 3.363, 7.698], [5.183, 9.264, 2.251], [5.181, 5.671, 8.147], [7.039, 3.518, 4.934], [8.225, 6.107, 5.893], [3.754, 2.272, 5.123], [9.131, 9.466, 4.951], [7.454, 1.224, 6.666], [1.535, 9.221, 6.087]], "N": [[2.768, 0.653, 1.473], [4.631, 8.516, 4.524], [0.051, 5.274, 7.64], [2.15, 7.988, 8.387], [9.363, 2.814, 7.912], [2.234, 4.866, 6.377], [8.479, 8.691, 2.517], [3.803, 0.832, 8.824], [3.948, 8.818, 6.984], [9.157, 0.417, 8.32], [1.764, 4.02, 8.761], [1.387, 1.62, 9.298], [9.222, 7.602, 8.144]]}}, "structure_relaxed_by_dft": {"cubic_cell_side_angstrom": 9.694, "positions_angstrom": {"B": [[2.717, 1.099, 0.017], [0.957, 5.223, 8.868], [4.524, 7.78, 1.992], [7.467, 7.809, 1.757], [9.244, 8.827, 7.515], [8.754, 8.287, 3.846], [7.585, 5.897, 2.972], [6.341, 2.221, 2.264], [0.519, 0.575, 4.14], [6.957, 5.756, 0.319], [2.494, 8.59, 7.125], [6.516, 2.616, 0.485], [2.183, 8.944, 1.178], [5.951, 4.652, 4.741], [6.599, 0.786, 7.997], [9.135, 5.133, 3.622], [4.218, 3.329, 6.095], [3.899, 3.557, 2.195], [4.756, 8.295, 5.975], [6.347, 7.662, 7.791], [0.979, 2.804, 8.681], [4.499, 1.984, 8.419], [8.64, 6.638, 4.381], [5.496, 9.506, 3.833], [7.741, 0.365, 5.374], [8.771, 3.641, 2.567], [6.789, 2.021, 5.515], [1.803, 1.639, 2.234], [3.227, 5.98, 3.788], [2.211, 6.471, 1.222], [9.454, 5.825, 1.299], [4.121, 7.561, 3.677], [3.672, 2.479, 3.512], [8.946, 3.996, 7.306], [0.712, 7.676, 9.22], [4.958, 6.218, 2.964], [0.857, 5.193, 6.265], [0.528, 0.46, 9.313], [9.566, 9.404, 1.882], [6.785, 6.566, 5.26], [8.94, 6.485, 7.332], [8.729, 1.545, 7.606], [8.751, 1.909, 2.831], [3.283, 8.016, 9.269], [6.186, 3.569, 8.852], [5.056, 5.904, 6.645], [3.225, 5.189, 5.268], [7.585, 3.148, 3.581], [4.456, 9.08, 8.432], [2.658, 4.093, 7.592], [5.796, 8.163, 9.562], [4.25, 0.798, 1.923], [1.636, 4.319, 2.541], [8.031, 4.399, 5.938], [7.456, 3.434, 1.563]], "C": [[6.983, 4.152, 0.318], [6.099, 6.511, 8.933], [9.435, 5.35, 5.156], [4.037, 5.084, 2.49], [5.991, 8.325, 1.427], [7.285, 1.498, 3.174], [0.921, 6.276, 0.3], [0.701, 8.966, 0.601], [5.009, 4.307, 8.303], [0.387, 1.063, 2.656], [6.08, 2.036, 8.804], [3.151, 7.725, 1.111], [4.777, 2.257, 2.258], [1.809, 0.433, 5.038], [0.181, 4.721, 2.328], [6.302, 5.952, 3.831], [2.42, 3.0, 2.623], [4.698, 4.73, 5.617], [6.626, 0.819, 4.358], [7.905, 6.333, 1.459], [5.904, 7.247, 6.322], [0.139, 8.913, 6.081], [6.167, 9.074, 8.376], [2.577, 5.547, 2.401], [2.824, 1.283, 5.149], [4.061, 3.325, 7.671], [5.186, 9.294, 2.266], [5.104, 5.669, 8.162], [7.045, 3.51, 5.013], [8.204, 6.072, 5.924], [3.683, 2.282, 5.08], [9.106, 9.422, 4.913], [7.479, 1.201, 6.675], [1.504, 9.06, 6.037]], "N": [[2.767, 0.64, 1.51], [4.618, 8.589, 4.553], [0.081, 5.273, 7.634], [2.122, 7.988, 8.404], [9.373, 2.816, 7.952], [2.243, 4.879, 6.359], [8.476, 8.647, 2.482], [3.836, 0.821, 8.886], [3.926, 8.829, 7.003], [9.244, 0.389, 8.256], [1.788, 4.034, 8.749], [1.42, 1.613, 9.296], [9.192, 7.578, 8.161]]}}, "run_times": ["melt and quenches on learned NEPs in LAMMPS, and an anneal on PET-MAD-S 1.6, 6 runs (98 to 102 atoms): 5,189 to 7,275 s each on 4 vCPUs (AMD EPYC).", "r²SCAN+rVV10 relaxation in VASP, 6 runs (98 to 102 atoms): 619 to 1,039 s each on 16 vCPUs (AMD EPYC, Intel Xeon).", "r²SCAN response to a field in VASP, 4 runs (98 to 102 atoms): 762 to 1,262 s each on 16 vCPUs (AMD EPYC).", "r²SCAN+rVV10 force constants in VASP, with no result: 357 s on 16 vCPUs (AMD EPYC).", "r²SCAN+rVV10 elastic constants in VASP, 6 runs (98 to 102 atoms): 621 to 1,279 s each on 16 vCPUs (AMD EPYC, Intel Xeon).", "HSE06 levels in VASP, 4 runs (98 to 102 atoms): 56 to 81 s each on 16 vCPUs (AMD EPYC, Intel Xeon).", "r²SCAN optical spectrum in VASP, 4 runs (98 to 102 atoms): 199 to 466 s each on 16 vCPUs (AMD EPYC, Intel Xeon).", "r²SCAN+rVV10 force constants in VASP, 3 runs (98 to 102 atoms): 396 to 712 s each on 16 vCPUs (AMD EPYC, Intel Xeon)."]}